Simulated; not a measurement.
{"formula": "Zn2SnO4", "space_group": "Cmmm", "property": "surface energy and band edges", "of": {"face": "(3 1 0)", "termination": "half a plane of O, with Zn at 0.75 Å, half a plane of O at 0.96 Å and Sn at 1.38 Å beneath it as cut"}, "method": {"name": "r²SCAN on a slab, with HSE06 for the band edges that are marked so", "program": "dft", "known_error": "In our tests on ten faces, ionisation energies were on average 0.4 eV off in HSE06 and 0.8 in r²SCAN, and up to 1.1 and 1.7 too low (MgO), and seven faces' affinities 0.3 and 0.4 eV off on average, and up to 0.9 and 1.2; the surface energy is untested."}, "notes": ["The band edges are the crystal's own, and leave out the face's states in the gap.", "The cut isn't flat, but goes round some atoms.", "The cut breaks 13.6 Zn–O (2.05 Å) bonds per nm², for the two new faces together.", "The slab is bare and stoichiometric. A learned potential (PET-OMat) chose its cut and starting positions, from which r²SCAN relaxed it, with its middle held. A reconstruction may have been missed.", "The values leave out spin–orbit coupling.", "The remaining notes are on the crystal's structure and ground state.", "The gap of an oxide of Zn, Cd, In or tetravalent Sn in r²SCAN is often half the real one."], "caution": "Some of these results are doubtful; see the notes after them.", "values": {"surface_energy_J_per_m2": 1.0, "ionisation_energy_eV": 7.84, "electron_affinity_eV": 6.51, "ionisation_energy_hse06_eV": 8.74, "electron_affinity_hse06_eV": 6.25, "gap_at_face_eV": 0.57, "filled_surface_states_above_valence_top_eV": 0.75, "tensile_surface_stress_averaged_over_directions_N_per_m": -0.5, "outer_atoms_move_out_from_slab_middle_A": {"O": -0.01}}, "measured": ["Measured on Zn2SnO4 (Fd-3m): electron affinity 4.33 eV.", "Measured on Zn2SnO4 (Fd-3m): ionisation energy 7.94 eV."], "structure": {"cell": {"a": 5.701, "b": 8.912, "c": 3.222}, "sites": [["Zn", "4i", 0, 0.163, 0], ["Sn", "2c", 0.5, 0, 0.5], ["O", "4g", 0.2533, 0, 0], ["O", "4j", 0, 0.2759, 0.5]], "relaxed_in": "r²SCAN", "starting_structure": "a guess, made by putting other elements into another crystal's structure, and relaxing or resizing it with learned potentials", "slab": {"atoms": 63, "thickness_A": 16.7, "surface_cell": {"a": 3.22, "b": 13.67, "gamma": 90.0}}}, "ground_state": {"method": "r²SCAN", "program": "dft", "energy_above_hull_meV_per_atom": 51, "magnetic_order": "none"}, "notes_on_the_results": {"notes": ["The surface stress isn't converged with thickness: a thinner slab gives 0.1 N/m.", "The remaining notes are on the crystal's structure and ground state.", "Another structure of this formula, one from the Materials Project in space group Imma, lies 32 meV per atom below the crystal."]}, "run_times": {"this_property": ["The learned potential PET-OMat, first guess at the structure, which DFT may not use (7 atoms): 12 s on 4 vCPUs (AMD EPYC).", "The learned potential PET-OMat, screening and relaxations of candidate slabs, 3 runs (at most 128 atoms): from 59 s (1 face) to 4.4 min (13 faces) on 16 vCPUs (AMD EPYC), summing to 6.7 min.", "r²SCAN relaxation in a fixed cell, 6 runs (cell with vacuum): from 8 s (21 atoms, 20 k-points, 4 steps) to 39 s (63 atoms, 10 k-points, 6 steps) on 16 vCPUs (AMD EPYC), summing to 2.2 min.", "r²SCAN single point, 7 runs: from 8 s (7 atoms, 140 k-points) to 20 s (21 atoms, 28 k-points, cell with vacuum) on 4 vCPUs (AMD EPYC), summing to 94 s.", "r²SCAN single point, 6 runs (cell with vacuum): from 10 s (28 atoms, 16 k-points) to 43 s (63 atoms, 27 k-points) on 16 vCPUs (AMD EPYC), summing to 1.9 min.", "r²SCAN single point with band energies, 3 runs (cell with vacuum): from 22 s (35 atoms, 28 k-points, bands at 37 k-points) to 72 s (63 atoms, 27 k-points, bands at 23 k-points) on 16 vCPUs (AMD EPYC), summing to 2.2 min.", "r²SCAN single point with band energies, 2 runs (7 atoms, bands at 1 k-point): 6 s (225 k-points) and 6 s (96 k-points) on 4 vCPUs (AMD EPYC).", "HSE06 single point with band energies (7 atoms, 225 k-points, bands at 3 k-points): 15 s on 16 vCPUs (AMD EPYC).", "HSE06 single point, 3 runs (cell with vacuum): from 82 s (21 atoms, 12 k-points) to 24 min (42 atoms, 10 k-points) on 16 vCPUs (AMD EPYC), summing to 27 min.", "Together these used 11 vCPU-hours.", "These runs were for 3 cuts of its faces together."]}}